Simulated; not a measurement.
{"formula": "PrNi4B", "space_group": "P6/mmm", "property": "surface energy and work function", "of": {"face": "(1 0 -1 0)", "terminations": ["NiB, with 4 Ni at 0.73 Å beneath it as cut", "Pr2Ni2, with NiB at 1.46 Å beneath it as cut"]}, "method": {"name": "r²SCAN on a slab", "program": "our DFT code", "known_error": "In our r²SCAN tests, work functions were 0.2 eV too low on average and up to 0.7 (37 faces of 16 crystals), and five elements' mean surface energies within 21% of measurement; compounds' are untested."}, "notes": ["The slab has no spin, so any moment that Ni would take up at the face is left out.", "The surface stress is rough: in our test on one face of a metal, it went from 0.8 to 1.9 N/m with the mesh and the thickness.", "The cut breaks 31.5 Pr–Ni (2.90 to 3.24 Å), 20.0 Ni–Ni (2.50 to 2.92 Å), 8.6 Pr–B (2.92 Å) and 5.7 Ni–B (2.04 Å) bonds per nm², for the two new faces together.", "The slab's two sides differ, so its energy and stress are their means, and any pair of numbers is in the order of the terminations.", "The slab is bare and stoichiometric. A learned potential (PET-OMat) chose its cut and starting positions, from which r²SCAN relaxed it, with its middle held. A reconstruction may have been missed, and no other thickness was tried.", "The remaining notes are on the crystal's structure and ground state.", "Pr is calculated as trivalent, with its 4f electrons held in the core, so their moment and levels are left out. Its PAW file is pslibrary's, regenerated with an added f projector that was set by agreement with VASP."], "structure": {"cell": {"a": 5.056, "c": 6.917}, "sites": [["Pr", "1a", 0, 0, 0], ["Pr", "1b", 0, 0, 0.5], ["Ni", "2c", "1/3", "2/3", 0], ["Ni", "6i", 0.5, 0, 0.2938], ["B", "2d", "1/3", "2/3", 0.5]], "relaxed_in": "r²SCAN", "starting_structure": "a calculated one from the Materials Project", "slab": {"atoms": 36, "thickness_A": 13.1, "surface_cell": {"a": 5.06, "b": 6.92, "gamma": 90.0}}}, "values": {"mean_surface_energy_J_per_m2": 1.96, "work_function_eV": [5.16, 3.46], "mean_tensile_surface_stress_averaged_over_directions_N_per_m": 2.1, "outer_atoms_move_out_from_slab_middle_A": [{"Ni": -0.4, "B": -0.14}, {"Pr": {"least": -0.2, "greatest": 0.23}, "Ni": -0.11}]}, "ground_state": {"method": "r²SCAN", "program": "our DFT code", "energy_above_hull_meV_per_atom": 0, "magnetic_order_without_4f_moments": "none"}, "run_times": {"this_property": ["The learned potential PET-OMat, first guess at the structure, which DFT may not use (12 atoms): 13 s on 4 vCPUs (Intel Xeon).", "The learned potential PET-OMat, screening and relaxations of candidate slabs, 3 runs (at most 112 atoms): from 63 s (1 face) to 2.7 min (12 faces) on 16 vCPUs (AMD EPYC), summing to 5.3 min.", "Our DFT code, r²SCAN relaxation in a fixed cell, 4 runs (cell with vacuum, 5 steps): from 22 s (24 atoms, 64 k-points) to 2.7 min (36 atoms, 48 k-points) on 16 vCPUs, summing to 6.8 min.", "Our DFT code, r²SCAN single point, 6 runs: from 16 s (24 atoms, 121 k-points, cell with vacuum) to 4.3 min (36 atoms, 88 k-points, cell with vacuum) on 16 vCPUs, summing to 12 min.", "Our DFT code, r²SCAN single point, 2 runs (12 atoms): 28 s (1,210 k-points) and 94 s (1,320 k-points) on 4 vCPUs (Intel Xeon).", "Together these used 6.7 vCPU-hours.", "These runs were for 4 cuts of its faces together."]}}